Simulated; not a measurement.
{"formula": "Sr8PN2", "space_group": "C2/m", "property": "Bader charges", "method": {"name": "r²SCAN+rVV10, with Bader's analysis of the density", "program": "our DFT code", "known_error": "In our tests on over 100 crystals, our DFT code's and VASP's mean charges of an element differed by 0.01 e in the median, and by about 0.3 e at most, in perchlorates, where our DFT code's match a calculation with all the electrons."}, "notes": ["Sites are numbered by element in the order of the structure's list, and are given only where an element's atoms differ by 0.05 e or more.", "A Bader charge is not an oxidation state: in a salt it's usually smaller, and in an alloy it also counts how the atoms share the space.", "Our own script averages the atoms' charges, and gives any maximum of the density on a bond between two like atoms of a non-metal or metalloid to those atoms.", "The remaining notes are on the crystal's structure and ground state.", "r²SCAN+rVV10 can give a metal moments that are too large, or that the real one lacks, and can choose the wrong order."], "caution": "Some of these results are doubtful; see the notes after them.", "values": {"mean_charges_e": null}, "structure": {"cell": {"a": 13.416, "b": 10.225, "c": 6.783, "beta": 90.78}, "sites": [["Sr", "4i", 0.185, 0, 0.2579], ["Sr", "4i", 0.3709, 0, 0.7191], ["Sr", "8j", 0.1159, 0.181, 0.7451], ["P", "2a", 0, 0, 0], ["N", "4i", 0.2042, 0, 0.6064]], "relaxed_in": "r²SCAN+rVV10", "starting_structure": "a calculated one from the Alexandria database"}, "ground_state": {"method": "r²SCAN+rVV10", "program": "our DFT code", "energy_above_hull_meV_per_atom": 130, "magnetic_order": "ferromagnetic", "kind_of_order_is_decided_in_this_method": false}, "notes_on_the_results": {"notes": ["A run for this analysis departs from the ground state's: a moment differs by 0.26 μB. So one of the two isn't converged, or they are in different states. For that reason its figures, which follow, don't count as the crystal's values.", "Bader charges, in e, as each element's mean: Sr +0.88, P −2.16 and N −2.10.", "The density has maxima away from the nuclei, whose 0.71 electrons per formula unit belong to no atom.", "Where an element's atoms differ, their charges by site are: Sr1 +1.12, Sr2 +0.85 and Sr3 +0.78.", "The atoms' regions have mean volumes, in Å³, of: Sr 41.4, P 49.4 and N 30.8. They leave out 5% of the cell, where the density is under 0.001 electrons per bohr³ or belongs to no atom.", "The remaining notes are on the crystal's structure and ground state.", "The magnetic order is undecided, since no order with opposed spins was tried."]}, "run_times": {"this_property": ["Our DFT code, r²SCAN+rVV10 single point with Bader charges (11 atoms, 192 k-points, spin-polarised): 2.0 min on 16 vCPUs (AMD EPYC)."]}}